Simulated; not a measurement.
{"formula": "Ba4BiAsO", "space_group": "I4mm", "property": "relaxed structure and formation energy", "method": {"name": "r²SCAN+rVV10", "program": "dft", "known_error": "On compounds with a large volume per atom in our tests, it missed measured formation enthalpies by 0.06 eV per atom and volumes by 1.7% on average. Its competing phases and elements may have used any of our builds. Put on one zero, their energies agreed within 0.13 meV per atom in nine of ten, but about one magnetic run in fifty ended in another state."}, "notes": ["A learned potential took the relaxation's first steps, and DFT finished it. No distortion of lower symmetry was looked for, except any that an order of spins or orbitals brings, so the crystal may be unstable against one.", "The values with spin–orbit coupling rest on a further run, with no atom moved. All the others leave it out.", "The hull is built from a list of measured and predicted phases of these elements, in the same method. Most of those were relaxed by a learned potential and then loosely by DFT, which in a few left the potential's cell as it was.", "Without spin–orbit coupling, which lowers free atoms of Tl, Pb, Bi and Po, the cohesive energy is too high.", "A label such as Ba1 counts that element's sites, in the structure's order.", "The formation energy is relative to bcc Ba, rhombohedral Bi, grey As and O₂ molecules.", "Our list of phases has no other structure of this formula, so none was compared.", "Its two gaps alone don't show whether spin–orbit coupling has inverted the bands.", "Without spin–orbit coupling, the gap in r²SCAN+rVV10 of a compound of Pb, Bi or Po can be far wider than the real one, as it is in PbTe and Bi₂Te₃.", "With spin–orbit coupling a gap in r²SCAN+rVV10 is usually too narrow, unless the bands are inverted, so it needn't be nearer the real one than the gap without."], "structure": {"cell": {"a": 5.169, "c": 18.385}, "sites": [["Ba", "2a", 0, 0, 0], ["Ba", "2a", 0, 0, 0.3566], ["Ba", "4b", 0, 0.5, 0.1608], ["Bi", "2a", 0, 0, 0.8048], ["As", "2a", 0, 0, 0.5341], ["O", "2a", 0, 0, 0.1395]], "relaxed_in": "r²SCAN+rVV10", "before_relaxation": {"source": "a calculated one, made by putting other elements into a structure from the Materials Project or the Crystallography Open Database and relaxing it with the learned potential PET-OMat", "space_group": "I4mm", "cell": {"a": 5.252, "c": 18.676}, "sites": [["Ba", "2a", 0, 0, 0], ["Ba", "2a", 0, 0, 0.3592], ["Ba", "4b", 0, 0.5, 0.1609], ["Bi", "2a", 0, 0, 0.8052], ["As", "2a", 0, 0, 0.5348], ["O", "2a", 0, 0, 0.1386]]}}, "values": {"formation_energy_eV_per_atom": -1.773, "energy_above_hull_meV_per_atom": 0, "cohesive_energy_eV_per_atom": 4.25, "band_gap_eV": 0.87, "gap_is_direct": true, "least_direct_gap_eV": 0.87, "density_g_per_cm3": 5.74, "volume_Å3_per_atom": 35.09, "magnetic_order": "none", "formation_energy_with_spin_orbit_eV_per_atom": -1.767, "band_gap_with_spin_orbit_eV": 0.5, "least_direct_gap_with_spin_orbit_eV": 0.5, "dimensions_of_bonding": 3, "is_polar": true, "nearest_neighbours_Å": {"Ba–O": 2.56, "Ba–As": 3.26, "Ba–Bi": 3.59}, "neighbours": {"Ba1": "1 O at 2.56 Å, 1 Bi at 3.59 Å and 4 As at 3.71 Å", "Ba2": "1 As at 3.26 Å and 4 Bi at 3.78 Å", "Ba3": "2 O at 2.61 Å (163° apart), 2 As at 3.48 Å, 4 Ba at 3.65 Å and 2 Bi at 3.70 Å", "Bi": "9 Ba (1 at 3.59, 4 at 3.70 and 4 at 3.78 Å)", "As": "9 Ba (1 at 3.26, 4 at 3.48 and 4 at 3.71 Å)", "O": "5 Ba (1 at 2.56 and 4 at 2.61 Å) [OBa₅ square pyramid]"}, "lowest_mixture_of_other_formulas": [{"formula": "Ba4Bi2O", "space_group": "I4mm", "share_of_atoms": 0.5, "formation_energy_eV_per_atom": -1.729, "structure_is_from": "the Materials Project"}, {"formula": "Ba4As2O", "space_group": "I4mm", "share_of_atoms": 0.5, "formation_energy_eV_per_atom": -1.807, "structure_is_by_analogy": true}], "energy_above_that_mixture_meV_per_atom": -5}, "notes_on_the_results": {"notes": ["Through its 4 As and 1 O, Ba1 shares faces with 4 Ba, edges with 4 Ba, and corners with 16 Ba (Ba–As–Ba 80 to 161°). Through its 1 As, Ba2 shares corners with 8 Ba (Ba–As–Ba 80 to 132°). Through its 2 As and 2 O, Ba3 shares faces with 2 Ba, edges with 4 Ba, and corners with 10 Ba (Ba–As/O–Ba 96 to 163°). That count leaves out Bi.", "The relaxed crystal is itself among the listed phases, one from OQMD.", "No moments survive from a start with parallel spins.", "The band gap is direct, at the zone-boundary point k = (0, 0, 1). Here k is in the reciprocal axes of the conventional cell."]}, "run_times": {"relaxation_and_ground_state": ["r²SCAN+rVV10 single point, 2 runs (7 atoms, 75 k-points): 12 s (spin-polarised) and 12 s on 4 vCPUs (Intel Xeon).", "r²SCAN+rVV10 relaxation (7 atoms, 72 k-points, 6 steps): 5 s on one H100 GPU.", "r²SCAN+rVV10 relaxation (7 atoms, 147 k-points, 2 steps): 14 s on 16 vCPUs (Intel Xeon).", "r²SCAN+rVV10 single point with band energies, 2 runs (7 atoms, 100 k-points): 12 s (bands at 3 k-points) and 14 s (bands at 61 k-points) on 4 vCPUs (Intel Xeon 6975P-C).", "r²SCAN+rVV10+SOC single point with band energies (7 atoms, 75 k-points, bands at 7 k-points): 46 s on 4 vCPUs (Intel Xeon Platinum 8488C).", "r²SCAN+rVV10+SOC single point with band energies (7 atoms, 75 k-points, with a search for the band edges over many further k-points): 34 s on 16 vCPUs (AMD EPYC).", "Together these used 19 vCPU-minutes and 5 s of an H100."]}}